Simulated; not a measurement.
{"formula": "Ca3Al2P4", "space_group": "C2/c", "property": "point defect", "of": {"defect": "Si on Al's site"}, "method": {"name": "r²SCAN supercell at one k-point, searched from several starting structures in PBEsol, corrected for its size, and set against HSE06's band edges", "program": "VASP 6.6.1, with our DFT code for the band edges and the permittivity, and pydefect 0.10.1 for the correction", "known_error": "Twenty donors' levels were 0.15 eV from measured ones on average, but the seven deeper than 0.1 eV were 0.4 off and the worst 1.4; formation energies were 0.5 eV off for Schottky and Frenkel pairs, nearly all in halides, and a like calculation of neutral oxygen vacancies was 0.8 eV off."}, "notes": ["Charges from +1 to −1 were calculated, in a supercell of 54 atoms whose images lie 9.8 Å apart. There, at one mean-value k-point, away from Γ, VASP relaxed twelve defect structures with PBEsol, and then, with r²SCAN, the best at each charge that the defect held. A relaxation stops, often at its first step in the second functional, once it is predicted to gain under 4 meV more in the first or 8 meV in the second, and that gain is counted. One that runs out of steps may have up to 50 meV left. The size correction (after Kumagai and Oba) uses a static permittivity of 14 to 22 by axis.", "Only the nearest neighbours are listed, so longer bonds may be left out.", "The remaining notes are on the crystal's structure and ground state.", "The gap in r²SCAN is typically 20 to 30% too narrow, by our tests."], "caution": "Some of these results are doubtful; see the notes after them.", "values": {"host_band_gap_eV": 1.93, "stable_charges": [1, 0], "further_charges_may_be_stable": true, "transition_levels": [{"charges": "+1/0", "above_valence_band_eV": null, "below_conduction_band_eV": null}], "formation_energy_with_fermi_level_at_valence_band_top_eV": {"+1": -0.4, "0": null, "-1": 3.25}, "formation_energy_with_fermi_level_in_mid_gap_eV": 0.57, "growth_for_these_energies": {"favours_the_defect": "most", "chemical_potentials_from_elements_at_0_K_eV": {"Si": 0.0, "Al": -0.69}, "in_equilibrium_with": ["solid Ca₃Si₂P₄ from the Materials Project"]}, "unpaired_electrons": {"+1": 0, "0": 1}}, "structure": {"cell": {"a": 12.631, "b": 9.821, "c": 6.46, "beta": 90.39}, "sites": [["Ca", "4e", 0, 0.0986, 0.25], ["Ca", "8f", 0.1206, 0.3708, 0.972], ["Al", "8f", 0.2037, 0.124, 0.5892], ["P", "8f", 0.1136, 0.3281, 0.4765], ["P", "8f", 0.1558, 0.0859, 0.9359]], "relaxed_in": "r²SCAN", "starting_structure": "a calculated one from the Materials Project"}, "ground_state": {"method": "r²SCAN", "program": "our DFT code", "energy_above_hull_meV_per_atom": 0, "magnetic_order": "none"}, "notes_on_the_results": {"notes": ["Aligned by the mean electrostatic potential, HSE06's valence-band top lies 0.26 eV below r²SCAN's, and its conduction-band bottom 0.11 eV above r²SCAN's, whose gap is 1.56 eV with the supercell's settings. Unless it is said below, a deep level stays put while those edges move, so its depth changes by that edge's shift.", "It isn't known whether the defect can turn negative.", "At a charge of +1, it has 4 P at 2.25 to 2.30 Å, where Al had 4 P at 2.35 to 2.41 Å. At a charge of 0 the defect has the localised electron. 27% of its orbital is on one Si, with 21% in all on two P and 13% on one Ca, up to 4.9 Å away. The Si's 4 bonds to P, of 2.25 to 2.30 Å, lengthen by between 0.01 and 0.23 Å.", "At a charge of −1 it or the atoms near it can rearrange, but the best such structure that was found misses being stable by 0.03 eV where it comes nearest: it has 3 P at 2.25 to 2.31 Å, where Al had 4 P at 2.35 to 2.41 Å (of which 1 P is now 2.92 Å away).", "The following capture's numbers are only for information, and aren't settled, since the energy of one of its two charges isn't. At a charge of 0 the defect can capture a hole from the valence-band top, which frees 1.69 eV. The atoms then move, by 2.3 amu^½ Å in mass-weighted distance, and give 0.46 eV to phonons, so the emission peaks at 1.23 eV. Of that relaxation, 0.11 eV is the correction for the cell's size, mostly for the ions' polarisation beyond it. The motion and its forces are only those within the cell. By the forces that set off that motion, the phonons' mean energy is 31 meV, and so the Huang–Rhys factor is 15. That makes the band 0.28 eV wide at half its height in the cold, and 0.38 eV at 300 K. The two states' parabolas cross 0.82 eV up, which is the classical barrier to capture without light. Any error in HSE06's gap passes into these energies.", "At a charge of 0 the electron is loosely trapped. In our tests such ones came out up to 1.1 eV deeper than in HSE06, so that charge's energy and levels aren't settled.", "These numbers aren't settled, and are only for information. With the Fermi level at the valence-band top, the formation energy came out at 1.29 eV at a charge of 0. A localised carrier's energy is from an orbital of the distorted cell without it, and moves with its band edge from r²SCAN to HSE06. Counted from the valence-band top, the runs put the level (+1/0) at 1.69 eV.", "With the Fermi level less than 0.40 eV above the valence-band top its energy is below zero, so it would form until it had pushed the Fermi level back."]}, "run_times": {"this_property": ["Our DFT code, r²SCAN single point (18 atoms, 24 k-points): 9 s on 4 vCPUs (Intel Xeon Platinum 8375C).", "Our DFT code, HSE06 single point with band energies (18 atoms, 36 k-points, bands at 1 k-point): 3.3 min on 16 vCPUs (AMD EPYC).", "Our DFT code, r²SCAN single point with band energies (18 atoms, 50 k-points, bands at 4 k-points): 17 s on 4 vCPUs (Intel Xeon 6975P-C).", "Our DFT code, r²SCAN DFPT Γ-point phonons, permittivity and Born charges with their ground state (18 atoms, 48 k-points, further k-points of its own for the field's response): 5.5 min on 4 vCPUs (Intel Xeon 6975P-C).", "pydefect, finite-size charge corrections, 19 runs: 2 to 3 s each on 4 vCPUs (AMD EPYC), summing to 54 s.", "Its runs, timed or not, include those on the perfect crystal, and any on an element, but not those behind its hull of competing phases."]}}